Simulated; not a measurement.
{"formula": "TlBiCdBr6", "space_group": "P-31c", "property": "electric field gradients and quadrupole couplings", "method": {"name": "r²SCAN+rVV10", "program": "dft", "known_error": "In our tests on 74 crystals, 83 quadrupole couplings of various elements lay typically 10% from the measured ones, and within 25% four times in five, though small ones can be far off."}, "notes": ["The gradients are for atoms at rest. Vzz is the tensor's principal value of largest size. A coupling is the size of eQVzz/h, for the isotope's tabulated quadrupole moment Q (Stone, IAEA, INDC(NDS)-0833, 2021, and for Bi arXiv:2503.19488). The gradients are calculated with harder PAW data than usual, which can change the gradients at elements other than Bi by about a tenth.", "Spin–orbit coupling is left out, which can move the gradients at and beside Tl and Bi. In our tests it moved some heavy elements' by next to nothing, and Bi's in Bi₂Se₃ by over half.", "The remaining notes are on the crystal's structure and ground state.", "Without spin–orbit coupling, the gap in r²SCAN+rVV10 of a compound of Pb, Bi or Po can be far wider than the real one, as it is in PbTe and Bi₂Te₃.", "With spin–orbit coupling a gap in r²SCAN+rVV10 is usually too narrow, so it needn't be nearer the real one than the gap without."], "structure": {"cell": {"a": 7.262, "c": 13.895}, "sites": [["Tl", "2b", 0, 0, 0], ["Bi", "2c", "1/3", "2/3", 0.25], ["Cd", "2d", "2/3", "1/3", 0.25], ["Br", "12i", 0.0097, 0.3753, 0.6318]], "relaxed_in": "r²SCAN+rVV10", "starting_structure": "a calculated one from the Alexandria database"}, "values": {"sites": {"Tl": {"Vzz_1e21_V_per_m2": -0.49, "asymmetry": 0.0}, "Bi": {"Vzz_1e21_V_per_m2": 0.66, "asymmetry": 0.0, "Vzz_axis": "along c", "isotope": "209Bi", "quadrupole_coupling_size_MHz": 6.7, "highest_NQR_line_MHz": 1.12}, "Cd": {"Vzz_1e21_V_per_m2": -0.46, "asymmetry": 0.0}, "Br": {"Vzz_1e21_V_per_m2": -20.1, "asymmetry": 0.55, "isotope": "79Br", "quadrupole_coupling_size_MHz": 150, "highest_NQR_line_MHz": 78.9}}}, "ground_state": {"method": "r²SCAN+rVV10", "program": "dft", "energy_above_hull_meV_per_atom": 33, "magnetic_order": "none"}, "notes_on_the_results": {"notes": ["By Löwdin's projections, Bi's p orbital along the axis of Vzz holds 0.66 electrons, and the two across it 0.67 each on average. These counts move charge from anions to cations, so they compare only between sites with like neighbours, and to about 0.03 electron. In our tests an imbalance of under 0.2 electron followed the gradient poorly."]}, "run_times": {"this_property": ["r²SCAN+rVV10 single point with electric field gradients (18 atoms, 75 k-points, 800 eV cutoff): 51 s on 16 vCPUs (Intel Xeon).", "r²SCAN+rVV10 single point (18 atoms, 75 k-points): 14 s on 16 vCPUs (Intel Xeon).", "Together these used 17 vCPU-minutes."]}}